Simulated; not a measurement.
{"formula": "KPuSnF6", "space_group": "P3", "property": "band gap", "method": {"name": "HSE06, without phonons or spin–orbit coupling", "program": "dft", "known_error": "We have no test on such magnets, and in our tests on four magnetic dioxides of actinides HSE06 missed the measured gap by 0.3 eV on average."}, "notes": ["Whether the gap is direct is judged in the zone of the magnetic cell, which is twice as large as the crystal's primitive cell and folds its bands.", "HSE06 with spin–orbit coupling isn't set up here for magnets.", "Spin–orbit coupling, which is left out, splits a partly filled f shell, and may change this gap markedly.", "The remaining notes are on the crystal's structure and ground state.", "A partly filled 5f shell has several states in r²SCAN, and a calculation can end in one that is up to 0.1 eV per atom above the lowest, with another gap and another ranking of the magnetic orders.", "r²SCAN puts the filled 5f levels of plutonium too high and the empty ones too low, so the real gap may be much wider than r²SCAN's, as it was by 1.5 to 2 eV in our tests of three dioxides.", "The ground state's two gaps alone don't show whether spin–orbit coupling has inverted the bands.", "r²SCAN can choose the wrong magnetic order, or give one to a crystal that really has none."], "caution": "Some of these results are doubtful; see the notes after them.", "values": {"band_gap_eV": 3.62, "gap_type": "indirect", "least_direct_gap_eV": 3.65, "band_gap_with_spin_orbit_eV": null}, "structure": {"cell": {"a": 6.511, "c": 3.774}, "sites": [["K", "1a", 0, 0, 0], ["Pu", "1b", "1/3", "2/3", 0.4298], ["Sn", "1c", "2/3", "1/3", 0.7891], ["F", "3d", 0.1042, 0.6767, 0.9208], ["F", "3d", 0.373, 0.0661, 0.4518]], "relaxed_in": "r²SCAN", "starting_structure": "a calculated one from the Alexandria database"}, "ground_state": {"method": "r²SCAN", "program": "dft", "energy_above_hull_meV_per_atom": 62, "band_gap_eV": 0.72, "band_gap_with_spin_orbit_eV": 0.34, "magnetic_order": "antiferromagnetic", "kind_of_order_is_decided_in_this_method": false}, "notes_on_the_results": {"notes": ["HSE06's state is the lower of two that were found with the d or f orbitals filled differently, by 1 meV per atom.", "The remaining notes are on the crystal's structure and ground state.", "The ground state's moments on plutonium are the spins alone, without the orbital moments that spin–orbit coupling brings. The real moments on plutonium, and their order, may be quite different, or they may vanish.", "A run with spin–orbit coupling can settle in several states, so it was started both afresh and from the saved density of a run without the coupling. The start from the density gives the values with the coupling, since it ended 68 meV per Pu atom below the fresh start, which had a gap of 0.28 eV. These starts can't rule out a still lower state. Each run that read the density was on the DFT code, and its time includes a repeat of the run that saved it.", "The magnetic order is undecided, since the states that were compared may fill their orbitals differently."]}, "run_times": {"this_property": ["HSE06 single point with band energies, 2 runs (18 atoms, 36 k-points, bands at 2 k-points, spin-polarised): 7.2 to 12 min each on 16 vCPUs (Intel Xeon).", "PBEsol+U single point, 2 runs (18 atoms, 12 k-points, spin-polarised): 14 to 79 s each on 4 vCPUs (Intel Xeon).", "PBEsol+U search for the lowest filling of the orbitals (18 atoms, 12 k-points, spin-polarised, light settings): 4.8 min on 4 vCPUs (Intel Xeon).", "Together these used 5.4 vCPU-hours."]}}